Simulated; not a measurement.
{"formula": "MgFeVO4", "space_group": "P4_1", "property": "electric field gradients and quadrupole couplings", "method": {"name": "r²SCAN+U (U = 2.5 eV on Fe and 1 eV on V)", "program": "dft", "known_error": "In our tests on 74 crystals, none a known magnet or with a U, 83 quadrupole couplings lay typically 10% from the measured ones, but small ones can be far off, and in four salts with nearly degenerate d orbitals Fe's Mössbauer splittings were mostly 1.6 to 3 times too large."}, "notes": ["The gradients are for atoms at rest. Vzz is the tensor's principal value of largest size. A coupling is the size of eQVzz/h, for the isotope's tabulated quadrupole moment Q (Stone, IAEA, INDC(NDS)-0833, 2021). A site's number counts its element's sites in the structure's order.", "The gradients are those of the magnetic state, whose order, uneven filling of the orbitals or slight distortion can give a site a gradient or an asymmetry that the structure's symmetry forbids. Where it makes a site's atoms differ, the largest is given. An NQR line leaves out the hyperfine field of that order, which would split it.", "The remaining notes are on the crystal's structure and ground state.", "In our tests on oxides, the gap in r²SCAN with a U missed measured ones by 0.5 eV on average, and was about as often too wide as too narrow.", "r²SCAN+U can choose the wrong magnetic order, or give one to a crystal that really has none.", "With a U, an order of the d orbitals can distort a crystal far more than it really does."], "caution": "Some of these results are doubtful; see the notes after them.", "values": {"sites": {"Mg": {"Vzz_1e21_V_per_m2": 0.168, "asymmetry": 0.75, "isotope": "25Mg", "quadrupole_coupling_size_MHz": 0.81, "highest_NQR_line_MHz": 0.223}, "Fe": {"Vzz_1e21_V_per_m2": 1.31, "asymmetry": 0.74}, "V": {"Vzz_1e21_V_per_m2": -7.48, "asymmetry": 0.14, "Vzz_axis": "at 67° to its shortest bond (to O)", "isotope": "51V", "quadrupole_coupling_size_MHz": 9.41, "highest_NQR_line_MHz": 2.01}, "O1": {"Vzz_1e21_V_per_m2": -0.34, "asymmetry": 0.61, "isotope": "17O", "quadrupole_coupling_size_MHz": 0.21, "highest_NQR_line_MHz": 0.059}, "O2": {"Vzz_1e21_V_per_m2": 0.87, "asymmetry": 0.75, "isotope": "17O", "quadrupole_coupling_size_MHz": 0.542, "highest_NQR_line_MHz": 0.149}, "O3": {"Vzz_1e21_V_per_m2": 0.68, "asymmetry": 0.98, "isotope": "17O", "quadrupole_coupling_size_MHz": 0.422, "highest_NQR_line_MHz": 0.112}, "O4": {"Vzz_1e21_V_per_m2": 1.06, "asymmetry": 0.9, "isotope": "17O", "quadrupole_coupling_size_MHz": 0.656, "highest_NQR_line_MHz": 0.177}}}, "structure": {"cell": {"a": 5.987, "c": 8.391}, "sites": [["Mg", "4a", 0.2466, 0.2501, 0], ["Fe", "4a", 0.0015, 0.2514, 0.6219], ["V", "4a", 0.2524, 0.4994, 0.3768], ["O", "4a", 0.0195, 0.2477, 0.3835], ["O", "4a", 0.0251, 0.7441, 0.3667], ["O", "4a", 0.247, 0.486, 0.6134], ["O", "4a", 0.2557, 0.5201, 0.1361]], "relaxed_in": "r²SCAN+U (U = 2.5 eV on Fe and 1 eV on V)", "starting_structure": "a calculated one from the Open Quantum Materials Database"}, "ground_state": {"method": "r²SCAN+U", "program": "dft", "energy_above_hull_meV_per_atom": 15, "magnetic_order": "ferrimagnetic"}, "notes_on_the_results": {"notes": ["Among the atoms of V, Vzz lies along 4 different directions.", "By Löwdin's projections, V's d orbitals hold 3.28 electrons, and dxy + dx²−y² − (dxz + dyz)/2 − dz² is −0.57, with z along the axis of Vzz. These counts move charge from anions to cations, so they compare only between sites with like neighbours, and to about 0.03 electron. A positive imbalance makes Vzz more positive, but uneven p orbitals, which aren't counted, often outweigh it.", "Where the asymmetry is near 1, Vzz's sign and axis say little.", "The remaining notes are on the crystal's structure and ground state.", "The crystal's structure is within 0.1 Å of space group P4_122.", "The crystal's relaxation began in space group P4_122 with 28 atoms in the primitive cell, and didn't keep that symmetry.", "The electrons with a U may settle in several states, and this is the lowest that a search found in this cell."]}, "run_times": {"this_property": ["r²SCAN+U single point with electric field gradients (28 atoms, 150 k-points, spin-polarised): 98 s on 16 vCPUs (Intel Xeon).", "r²SCAN+U single point (28 atoms, 150 k-points, spin-polarised): 1.7 min on 16 vCPUs (Intel Xeon).", "Together these used 53 vCPU-minutes."]}}